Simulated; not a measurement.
{"formula": "TaNb6W3", "space_group": "P2_1/m", "property": "electric field gradients and quadrupole couplings", "method": {"name": "r²SCAN", "program": "dft", "known_error": "In our tests on 74 crystals, 83 quadrupole couplings of various elements lay typically 10% from the measured ones, and within 25% four times in five, though small ones can be far off."}, "notes": ["Spin–orbit coupling is left out, which can move the gradients at and beside Ta and W. In our tests it moved some heavy elements' by next to nothing, and Bi's in Bi₂Se₃ by over half."], "caution": "Some of these results are doubtful; see the notes after them.", "structure": {"cell": {"a": 7.976, "b": 4.59, "c": 9.787, "beta": 105.29}, "sites": [["Ta", "2e", 0.0484, 0.25, 0.4032], ["Nb", "2e", 0.1595, 0.25, 0.7053], ["Nb", "2e", 0.3541, 0.25, 0.2992], ["Nb", "2e", 0.5492, 0.25, 0.9013], ["Nb", "2e", 0.7413, 0.25, 0.4964], ["Nb", "2e", 0.8521, 0.25, 0.797], ["Nb", "2e", 0.9458, 0.25, 0.0975], ["W", "2e", 0.2506, 0.25, 0.0011], ["W", "2e", 0.4497, 0.25, 0.6003], ["W", "2e", 0.6497, 0.25, 0.1988]], "relaxed_in": "r²SCAN", "starting_structure": "a calculated one from the Alexandria database"}, "values": {"sites": null}, "ground_state": {"method": "r²SCAN", "program": "dft", "energy_above_hull_meV_per_atom": 30, "magnetic_order": "none"}, "notes_on_the_results": {"notes": ["The gradients are for atoms at rest. Vzz is the tensor's principal value of largest size, in 10²¹ V/m², and η its asymmetry. C_Q is the size of eQVzz/h, for ⁹³Nb, which has spin 9/2 and Q = −320 mb (Stone, IAEA, INDC(NDS)-0833, 2021). A site's number counts its element's sites in the structure's order. None is given as a value, since a gradient at Nb didn't settle.", "At Nb1, Vzz = −0.98 along b and η = 0.72, so ⁹³Nb has C_Q = 7.55 MHz and its highest NQR line at 1.20 MHz. A coarser mesh of k-points changes it by 18%.", "At Nb2, Vzz = −1.79 towards a neighbouring W and η = 0.67, so ⁹³Nb has C_Q = 13.8 MHz and its highest NQR line at 2.22 MHz. A coarser mesh of k-points changes it by 10%.", "At Nb3, Vzz = +1.88 along its bonds to Nb and W and η = 0.58, so ⁹³Nb has C_Q = 14.5 MHz and its highest NQR line at 2.36 MHz. A coarser mesh of k-points changes it by 9%.", "The gradient at Nb4 didn't settle, since its Vzz of about −0.46 changes by 0.19 on a coarser mesh of k-points.", "At Nb5, Vzz = −0.69 at 31° to its shortest bond (to Nb) and η = 0.80, so ⁹³Nb has C_Q = 5.32 MHz and its highest NQR line at 0.840 MHz. A coarser mesh of k-points changes it by 19%.", "At Nb6, Vzz = −2.52 towards a neighbouring W and η = 0.78, so ⁹³Nb has C_Q = 19.5 MHz and its highest NQR line at 3.09 MHz.", "By Löwdin's projections, Nb2's d orbitals hold 4.36 electrons, and dxy + dx²−y² − (dxz + dyz)/2 − dz² is +0.02, with z along the axis of Vzz; Nb3's d orbitals hold 4.33 electrons, and dxy + dx²−y² − (dxz + dyz)/2 − dz² is −0.01, with z along the axis of Vzz; Nb6's d orbitals hold 4.36 electrons, and dxy + dx²−y² − (dxz + dyz)/2 − dz² is +0.01, with z along the axis of Vzz. These counts move charge from anions to cations, so they compare only between sites with like neighbours, and to about 0.03 electron. A positive imbalance makes Vzz more positive, but uneven p orbitals, which aren't counted, often outweigh it.", "Vzz at other sites: Ta +1.89, W1 +0.53, W2 −2.42, W3 −1.69. Vzz at Ta and W1 is unsure, since it changes much with the k-points.", "At another element's site that isn't called unsure, a coarser mesh of k-points may change the gradient by up to a quarter, or by 0.04 × 10²¹ V/m² where it is small."]}, "run_times": {"this_property": ["r²SCAN single point with electric field gradients, 2 runs (20 atoms): 20 s (270 k-points) and 29 s (540 k-points) on 16 vCPUs (AMD EPYC).", "r²SCAN single point (20 atoms, 270 k-points): 36 s on 16 vCPUs (AMD EPYC).", "Together these used 23 vCPU-minutes."]}}